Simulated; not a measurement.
{"reaction": "GeH2(thf) → GeH2 + THF", "what": "Loss of thf from dihydrido(tetrahydrofuran)germanium as a neutral molecule, in the gas", "ligands": {"thf": "tetrahydrofuran"}, "about": "Each species is calculated as one uncharged molecule in vacuum, in its lowest form found, whatever its form in a real solid, liquid or vapour. Molecules are chosen to fill series, and some have never been made.", "series": ["Loss of thf from MH2(thf) as a neutral molecule, in the gas", "Loss of L from GeH2L as a neutral molecule, in the gas"], "method": {"program": "The DFT code, in Gaussian basis sets, with all electrons and scalar relativity (X2C).", "structures": "Shapes, conformers and spins were searched with the learned potential OrbMol-v2. The lowest few of each spin were then relaxed in PBE0-D3(BJ), which also gave the harmonic vibrations. That used x2c-TZVPPall on C and H, and the energies' basis on other atoms.", "energies": "Single points on those structures, each with a search for lower electronic states, in x2c-TZVPPall (quadruple zeta from K on) with added diffuse functions, and with no counterpoise correction. Open shells are unrestricted, and so is a singlet where that lowers it. Each species has the spin that is lowest in ωB97M-V, which is the main method. ωB97M(2) is a double hybrid.", "CCSD(T)": "On restricted Hartree–Fock orbitals, in x2c-TZVPPall, plus MP2's change on going to x2c-QZVPPall with added diffuse functions. Hf to Hg instead have cc-pwCVTZ-PP and cc-pwCVQZ-PP, with core potentials. The valence is correlated, with any shells just under it, and the rest is frozen. It isn't extrapolated to a complete basis.", "thermal_terms": "An ideal gas at 1 bar, of rigid rotors with PBE0-D3(BJ)'s unscaled harmonic vibrations. The entropy of modes under about 100 cm⁻¹ is damped by Grimme's formula. Only one conformer counts, so entropies and free energies of floppy molecules are rough. All the methods share these terms, and the spin–orbit shift.", "charges_and_bond_orders": "Intrinsic charges and spin populations come from the DFT code's own form of intrinsic atomic orbitals, and bond orders are Wiberg–Mayer indices in similar orbitals.", "spin_orbit_coupling": "Only degenerate radicals' first-order lowering is counted, from their PBE0 orbitals, or for a free atom from the DFT code's built-in PBE atom."}, "check_against_measurements": "This reaction counts as unchecked, as the check had too few cases like it. On 25 measured binding enthalpies of neutral ligands (mostly CO on transition metals, and amines and ethers on group 13), ωB97M-V is off by a mean of 13 kJ/mol (12%), and misses the marks that were set beforehand.", "check_of_the_search": "Of 139 random reactions that were searched again, with 2.5 times the effort and other random starts, 0 of 263 species and 2 of 32 saddles came out over 4 kJ/mol lower. The largest fall in a barrier was 41 kJ/mol (13%). The reaction enthalpies moved by a mean of 0.1 kJ/mol (0.04%). That leaves out 1 whose repeat hadn't ended.", "products_less_reactants": {"enthalpy_at_298_K_kJ_per_mol": {"ωB97M-V": 74.2, "PBE0-D3(BJ)": 75.7, "r²SCAN-D4": 82.6, "ωB97M(2)": 78.1, "CCSD(T)": 74.9}, "agreement": "The 5 values agree on its sign. They span 8 kJ/mol, or 11% of ωB97M-V's.", "its_parts_kJ_per_mol": {"ωB97M-V electronic energy": 84.4, "spin–orbit shift": 0.0, "PBE0-D3(BJ) zero-point energy": -12.3, "heating to 298 K": 2.1}, "PBE0-D3(BJ)_entropy_at_298_K_J_per_mol_K": 134, "ωB97M-V_Gibbs_energy_at_1_bar_kJ_per_mol": {"298 K": 34, "500 K": 7, "700 K": -20}, "D3(BJ)_dispersion's_part_of_PBE0's_value_kJ_per_mol": 10.1}, "the_broken_bond_in_PBE0-D3(BJ)": {"ligand": "thf", "distances_Å": {"Ge–O": 2.141}, "bond_order": 0.38, "relaxed_force_constant_N_per_m": 73, "ligand's_intrinsic_charge_e": 0.21, "ligand's_Bader_charge_e": 0.06, "electronic_energy_to_part_the_unrelaxed_fragments_kJ_per_mol": 89, "their_relaxation_afterwards_kJ_per_mol": {"the rest": 0, "the ligand": -3}}, "ceilings_on_the_rate": {"method": "A rough ceiling, as no path was searched: the equilibrium constant, times the rate at which the two products would rejoin if every collision of hard spheres 5 Å across did so, and at most kT/h. A barrier to rejoining, a change of spin or the need to line up makes the real rate lower, perhaps by powers of ten. It's the forward rate alone, in the high-pressure limit, so a small molecule at a reactor's pressure can be far slower, and a surface far faster. The rates aren't checked against measurements, and an error of 10 kJ/mol changes one 8-fold at 300 °C. The methods share their entropies, whose error can be tenfold too, and isn't in the spread.", "200 °C": {"log10_of_the_rate_per_s": {"ωB97M-V": 8.7, "PBE0-D3(BJ)": 8.5, "r²SCAN-D4": 7.7, "ωB97M(2)": 8.2, "CCSD(T)": 8.6}, "spread_across_methods_in_powers_of_ten": 0.9, "in_ωB97M-V": {"set_by": "the products' parting", "ΔH_kJ_per_mol": 73, "log10_of_the_prefactor_of_exp(−ΔH/RT)_per_s": 16.7}}, "300 °C": {"log10_of_the_rate_per_s": {"ωB97M-V": 10.1, "PBE0-D3(BJ)": 9.9, "r²SCAN-D4": 9.3, "ωB97M(2)": 9.7, "CCSD(T)": 10.0}, "spread_across_methods_in_powers_of_ten": 0.8, "in_ωB97M-V": {"set_by": "the products' parting", "ΔH_kJ_per_mol": 71, "log10_of_the_prefactor_of_exp(−ΔH/RT)_per_s": 16.6}}, "400 °C": {"log10_of_the_rate_per_s": {"ωB97M-V": 11.0, "PBE0-D3(BJ)": 10.9, "r²SCAN-D4": 10.4, "ωB97M(2)": 10.7, "CCSD(T)": 11.0}, "spread_across_methods_in_powers_of_ten": 0.7, "in_ωB97M-V": {"set_by": "the products' parting", "ΔH_kJ_per_mol": 70, "log10_of_the_prefactor_of_exp(−ΔH/RT)_per_s": 16.5}}}, "species": [{"species": "GeH2(thf)", "name": "dihydrido(tetrahydrofuran)germanium", "formula": "C4H10GeO", "spin": "singlet", "starts_relaxed": {"by the learned potential": 40, "by DFT, until clearly higher": 2}, "in_PBE0-D3(BJ)": {"bonds_to_the_centre": [{"ligand": "H", "count": 1, "distances_Å": {"Ge–H": 1.601}, "bond_order": 0.96, "relaxed_force_constant_N_per_m": 194, "ligand's_intrinsic_charge_e": -0.14}, {"ligand": "H", "count": 1, "distances_Å": {"Ge–H": 1.591}, "bond_order": 0.97, "relaxed_force_constant_N_per_m": 205, "ligand's_intrinsic_charge_e": -0.13}, {"ligand": "thf", "count": 1, "distances_Å": {"Ge–O": 2.141}, "bond_order": 0.38, "relaxed_force_constant_N_per_m": 73, "ligand's_intrinsic_charge_e": 0.21}], "angles_degrees": {"H–Ge–H": [92], "H–Ge–O": [86, 87]}, "centre's_charge_e": {"intrinsic": 0.06, "Bader": 0.8}, "dipole_moment_D": 4.72, "highest_filled_level_eV": -5.73, "orbital_gap_eV": 5.1, "zero_point_energy_kJ_per_mol": 348.1, "entropy_at_298_K_J_per_mol_K": 384, "strongest_harmonic_infrared_bands_[cm⁻¹,km/mol]": [[657, 88], [907, 63], [938, 83], [1826, 374], [1873, 365]], "atoms_Å": "Ge 0.000 0.000 0.000; H 1.249 -0.571 -0.823; H -1.006 -0.382 -1.172; C -0.275 -4.335 0.635; C 0.375 -3.873 1.956; C 0.671 -2.398 1.728; O -0.265 -1.999 0.719; C -0.304 -3.079 -0.225; H 0.291 -5.129 0.148; H -1.283 -4.706 0.813; H -0.316 -4.002 2.789; H 1.285 -4.424 2.190; H 0.508 -1.757 2.592; H 1.684 -2.238 1.345; H -1.201 -2.948 -0.824; H 0.573 -2.996 -0.874"}}, {"species": "GeH2", "name": "germylene", "formula": "H2Ge", "spin": "singlet", "spins_tried": ["singlet", "triplet"], "starts_relaxed": {"by the learned potential": 18, "by DFT, until clearly higher": 6}, "in_PBE0-D3(BJ)": {"bonds_to_the_centre": [{"ligand": "H", "count": 2, "distances_Å": {"Ge–H": 1.589}, "bond_order": 0.99, "relaxed_force_constant_N_per_m": 214, "ligand's_intrinsic_charge_e": -0.1}], "angles_degrees": {"H–Ge–H": [91]}, "centre's_charge_e": {"intrinsic": 0.2, "Bader": 0.81}, "dipole_moment_D": 0.24, "highest_filled_level_eV": -6.96, "orbital_gap_eV": 3.93, "zero_point_energy_kJ_per_mol": 28.4, "entropy_at_298_K_J_per_mol_K": 220, "strongest_harmonic_infrared_bands_[cm⁻¹,km/mol]": [[932, 56], [1906, 318], [1917, 357]], "atoms_Å": "Ge 0.000 0.000 0.000; H 1.074 0.072 -1.170; H 0.936 -0.985 0.825"}}, {"species": "THF", "name": "tetrahydrofuran", "formula": "C4H8O", "smiles": "C1CCOC1", "spin": "singlet"}], "run_times": ["search over shapes, conformers and spins, with the learned potential OrbMol-v2, 3 runs (3 to 16 atoms): 16 to 82 s each on 4 vCPUs (AMD EPYC).", "PBE0-D3(BJ) relaxations and vibrations, in the DFT code (16 atoms): 147 s on 8 vCPUs (AMD EPYC).", "single points in four functionals, with PBE0's charges and bond orders, in the DFT code (16 atoms): 85 s on 8 vCPUs (AMD EPYC).", "PBE0-D3(BJ) relaxations and vibrations, in the DFT code, 2 runs (3 to 13 atoms): 22 to 26 s each on 4 vCPUs (AMD EPYC).", "single points in four functionals, with PBE0's charges and bond orders, in the DFT code, 2 runs (3 to 13 atoms): 13 to 46 s each on 4 vCPUs (AMD EPYC).", "CCSD(T) in a triple-zeta basis, and MP2 in a quadruple-zeta one, in the DFT code, 2 runs (13 to 16 atoms): 18 to 137 s each on 16 vCPUs (AMD EPYC).", "CCSD(T) in a triple-zeta basis, and MP2 in a quadruple-zeta one, in the DFT code (3 atoms): 5 s on 4 vCPUs (AMD EPYC).", "PBE0-D3(BJ) single points of the two unrelaxed fragments, in the DFT code (3 atoms): 9 s on 4 vCPUs (AMD EPYC)."]}